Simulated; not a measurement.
{"formula": "CrF5", "space_group": "C2/c", "property": "Bader charges", "method": {"name": "r²SCAN+U+rVV10 (U = 1 eV on Cr), with Bader's analysis of the density", "program": "our DFT code", "known_error": "In our tests on over 100 crystals, our DFT code's and VASP's mean charges of an element differed by 0.01 e in the median, and by about 0.3 e at most, in perchlorates, where our DFT code's match a calculation with all the electrons."}, "notes": ["Sites are numbered by element in the order of the structure's list, and are given only where an element's atoms differ by 0.05 e or more.", "A Bader charge is not an oxidation state: in a salt it's usually smaller, and in an alloy it also counts how the atoms share the space.", "Our own script averages the atoms' charges, and gives any maximum of the density on a bond between two like atoms of a non-metal or metalloid to those atoms.", "The remaining notes are on the crystal's structure and ground state.", "In our tests on five chlorides and bromides, the gap in r²SCAN with a U was up to 1.5 eV too narrow. We have tested no fluoride, whose gap may be several eV too narrow.", "r²SCAN+U+rVV10 can choose the wrong magnetic order, or give one to a crystal that really has none."], "caution": "The crystal's structure or ground state is in some doubt; see the notes after the results.", "values": {"mean_charges_e": {"Cr": 2.47, "F": -0.49}, "charges_of_unlike_sites_e": {"F1": -0.59, "F2": -0.48, "F3": -0.46}, "mean_basin_volumes_Å3": {"Cr": 5.8, "F": 13.1}}, "structure": {"cell": {"a": 9.223, "b": 4.767, "c": 6.982, "beta": 112.02}, "sites": [["Cr", "4a", 0, 0, 0], ["F", "4e", 0, 0.1537, 0.25], ["F", "8f", 0.0924, 0.2985, 0.9626], ["F", "8f", 0.181, 0.1454, 0.6306]], "relaxed_in": "r²SCAN+U+rVV10 (U = 1 eV on Cr)", "starting_structure": "a calculated one from the Materials Project"}, "ground_state": {"method": "r²SCAN+U+rVV10", "program": "our DFT code", "energy_above_hull_meV_per_atom": 53, "magnetic_order": "ferromagnetic"}, "notes_on_the_results": {"notes": ["The remaining notes are on the crystal's structure and ground state.", "The crystal's relaxation moved far from the starting structure.", "The crystal lies 53 meV per atom above another structure of this formula, one from the Materials Project in space group Pbcm."]}, "run_times": {"this_property": ["Our DFT code, r²SCAN+U+rVV10 single point with Bader charges (12 atoms, 320 k-points, spin-polarised): 24 s on 16 vCPUs (Intel Xeon)."]}}